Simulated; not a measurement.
{"formula": "Sc3As2", "space_group": "Pnma", "property": "magnetic ground state among collinear orders", "method": {"name": "r²SCAN", "program": "dft", "known_error": "On metals with no moment on V to Ni or in an f shell in our tests, it told rightly whether a magnet has a net moment or is an antiferromagnet in 4 of 7, gave moments to 7 of 18 that have no magnetic order, and made weak magnets' moments several times too large. Its competing phases and elements may have used one too. Put on one zero, their energies agreed within 0.13 meV per atom in nine of ten, but about one magnetic run in fifty ended in another state."}, "caution": "Some of these results are doubtful; see the notes after them.", "structure": {"cell": {"a": 7.141, "b": 3.878, "c": 14.774}, "sites": [["Sc", "4c", 0.0038, 0.25, 0.1039], ["Sc", "4c", 0.1629, 0.25, 0.7245], ["Sc", "4c", 0.362, 0.25, 0.9309], ["As", "4c", 0.1225, 0.25, 0.2941], ["As", "4c", 0.2539, 0.25, 0.5436]], "relaxed_in": "r²SCAN", "starting_structure": "a calculated one from the Materials Project"}, "values": {"magnetic_order": "none", "kind_of_order_is_decided_in_this_method": true, "net_moment_μB_per_formula_unit": 0.0}, "ground_state": {"method": "r²SCAN", "program": "dft", "energy_above_hull_meV_per_atom": 0}, "notes_on_the_results": {"notes": ["Learned potentials relaxed some other structures of this formula and put them higher, and DFT didn't calculate them, so one may still be lower.", "No lower state came from starting with parallel or opposed spins."]}}